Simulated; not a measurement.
{"formula": "Y3NiZn3Ge2", "space_group": "P-62m", "property": "surface energy and work function", "of": {"face": "(1 1 -2 0)", "terminations": ["2 Zn, with NiGe2 at 0.78 Å beneath it as cut", "Zn, with 2 Y at 0.18 Å beneath it as cut"]}, "method": {"name": "r²SCAN on a slab", "program": "dft", "known_error": "In our r²SCAN tests, work functions were 0.2 eV too low on average and up to 0.7 (37 faces of 16 crystals), and five elements' mean surface energies within 21% of measurement; compounds' are untested."}, "notes": ["The slab has no spin, so any moment that Ni would take up at the face is left out.", "The surface stress is rough: in our test on one face of a metal, it went from 0.8 to 1.9 N/m with the mesh and the thickness.", "The slab's two sides differ, so its energy and stress are their means, and any pair of numbers is in the order of the terminations.", "The slab is bare and stoichiometric. A learned potential (PET-OMat) chose its cut and starting positions, from which r²SCAN relaxed it, with its middle held. A reconstruction may have been missed, and no other thickness was tried."], "structure": {"cell": {"a": 6.829, "c": 4.211}, "sites": [["Y", "3f", 0.403, 0, 0], ["Ni", "1a", 0, 0, 0], ["Zn", "3g", 0.7729, 0, 0.5], ["Ge", "2d", "1/3", "2/3", 0.5]], "relaxed_in": "r²SCAN", "starting_structure": "a calculated one, made by putting other elements into a structure from the Materials Project or the Crystallography Open Database and relaxing it with the learned potential PET-OMat", "slab": {"atoms": 27, "thickness_A": 10.2, "surface_cell": {"a": 4.21, "b": 11.83, "gamma": 90.0}}}, "values": {"mean_surface_energy_J_per_m2": 1.29, "work_function_eV": [4.65, 2.71], "mean_tensile_surface_stress_averaged_over_directions_N_per_m": 0.9, "outer_atoms_move_out_from_slab_middle_A": [{"Zn": -0.23}, {"Zn": -0.3}]}, "ground_state": {"method": "r²SCAN", "program": "dft", "energy_above_hull_meV_per_atom": 0, "magnetic_order": "none"}, "notes_on_the_results": {"notes": ["The cut breaks 20.1 Y–Zn (3.19 to 3.29 Å), 8.0 Y–Ge (2.96 Å), 8.0 Y–Y (3.60 Å), 8.0 Zn–Ge (2.71 Å) and 2.0 Y–Ni (2.75 Å) bonds per nm², for the two new faces together."]}, "run_times": {"this_property": ["The learned potential PET-OMat, first guess at the structure, which DFT may not use (9 atoms): 8 s on 4 vCPUs (AMD EPYC).", "The learned potential PET-OMat, screening and relaxations of candidate slabs, 3 runs (at most 112 atoms): from 21 s (1 face) to 4.0 min (11 faces) on 16 vCPUs (AMD EPYC), summing to 5.3 min.", "r²SCAN relaxation in a fixed cell, 2 runs (27 atoms, cell with vacuum): 2.7 min (36 k-points, 5 steps) and 3.6 min (54 k-points, 6 steps) on 4 vCPUs (Intel Xeon 6975P-C).", "r²SCAN single point (27 atoms, 65 k-points, cell with vacuum): 59 s on 16 vCPUs (AMD EPYC).", "r²SCAN single point, 3 runs: from 1.8 min (9 atoms, 1,144 k-points) to 3.1 min (27 atoms, 104 k-points, cell with vacuum) on 4 vCPUs (Intel Xeon 6975P-C), summing to 6.8 min.", "r²SCAN relaxation in a fixed cell (27 atoms, 36 k-points, cell with vacuum, 5 steps): 21 s on 16 vCPUs (AMD EPYC).", "r²SCAN single point (27 atoms, 64 k-points, cell with vacuum): 29 s on 16 vCPUs (Intel Xeon).", "r²SCAN single point (9 atoms, 1,024 k-points): 41 s on 4 vCPUs (Intel Xeon).", "Together these used 2.8 vCPU-hours.", "These runs were for 3 cuts of its faces together."]}}